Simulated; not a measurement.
{"formula": "BaAg2Sn", "space_group": "R-3m", "property": "Mössbauer parameters", "of": {"nucleus": "119Sn"}, "method": {"name": "r²SCAN", "program": "dft", "known_error": "In our tests its isomer shifts missed 27 measured ones by 0.12 mm/s on average, and its splittings were typically a quarter off, and too large for tin(II)."}, "notes": ["The parameters are for atoms at rest. Velocities are for the γ ray of 23.87 keV. The splitting has the sign of eQVzz, for the excited level's tabulated quadrupole moment Q of −132 mb (Stone, IAEA, INDC(NDS)-0833, 2021).", "The isomer shift is against CaSnO₃ or SnO₂, from the density at the nucleus by a straight line that is fitted to the measured shifts of 27 sites. How well it ranks similar crystals hasn't been tested.", "Spin–orbit coupling is left out, which can move the gradients at and beside Sn. In our tests it moved some heavy elements' by next to nothing, and Bi's in Bi₂Se₃ by over half."], "structure": {"cell": {"a": 4.847, "c": 16.863}, "sites": [["Ba", "3a", 0, 0, 0], ["Ag", "6c", 0, 0, 0.199], ["Sn", "3b", 0, 0, 0.5]], "relaxed_in": "r²SCAN", "starting_structure": "a calculated one from the Alexandria database"}, "values": {"sites": {"Sn": {"isomer_shift_mm_per_s": 1.77, "quadrupole_splitting_mm_per_s": 0.48, "Vzz_1e21_V_per_m2": -5.81, "asymmetry": 0, "Vzz_axis": "along c"}}}, "ground_state": {"method": "r²SCAN", "program": "dft", "energy_above_hull_meV_per_atom": 78, "magnetic_order": "none"}, "notes_on_the_results": {"notes": ["By Löwdin's projections, Sn's valence shell holds 1.49 s and 3.41 p electrons, of which the p orbital along the axis of Vzz holds 1.22 electrons, and the two across it 1.10 each on average. These counts move charge from anions to cations, so they compare only between sites with like neighbours, and to about 0.03 electron. In our tests an imbalance of under 0.2 electron followed the gradient poorly. In a few test crystals an s electron was worth about +3.6 mm/s of shift, and a p electron −0.4.", "The remaining notes are on the crystal's structure and ground state.", "Another structure of this formula, one from Alexandria in space group Pnma, lies 17 meV per atom below the crystal."]}, "run_times": {"this_property": ["r²SCAN single point with electric field gradients, 2 runs (4 atoms): 14 s (10,976 k-points) and 16 s (4,500 k-points) on 16 vCPUs.", "r²SCAN single point (4 atoms, 1,936 k-points): 37 s on 4 vCPUs (Intel Xeon).", "Together these used 10 vCPU-minutes."]}}